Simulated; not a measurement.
{"formula": "MgGa2Se4", "space_group": "R-3m", "property": "spin–orbit splittings at the band edges", "method": {"name": "r²SCAN with spin–orbit coupling", "program": "dft", "known_error": "In our tests on 11 semiconductors with no atom heavier than tellurium, r²SCAN's split-off energies were typically 5% under the measured ones (in Carrier and Wei, arXiv:cond-mat/0403409), while its gaps are usually too narrow, and its spin splittings have had only one test against measurement (Sakano et al., arXiv:1205.3005)."}, "notes": ["The bands, and so the gap, were made self-consistent with spin–orbit coupling, with no atom moved.", "The crystal has an inversion, which with time reversal keeps every level twofold, so no band's spins are split."], "caution": "The crystal's structure or ground state is in some doubt; see the notes after the results.", "values": {"r²SCAN_gap_without_the_coupling_eV": 0.81, "r²SCAN_gap_with_the_coupling_eV": 0.68, "valence_top_at": "Γ", "conduction_bottom_at": "Γ", "valence_spin_splitting_meV": 0, "valence_spin_splitting_coefficient_α_eV_Å": 0, "conduction_spin_splitting_meV": 0, "conduction_spin_splitting_coefficient_α_eV_Å": 0}, "measured": ["Measured: band gap 2.2 eV (290 K, optical absorption)."], "structure": {"cell": {"a": 3.885, "c": 38.583}, "sites": [["Mg", "3a", 0, 0, 0], ["Ga", "6c", 0, 0, 0.237], ["Se", "6c", 0, 0, 0.1243], ["Se", "6c", 0, 0, 0.2968]], "relaxed_in": "r²SCAN+rVV10", "starting_structure": "a calculated one from the Alexandria database"}, "ground_state": {"method": "r²SCAN+rVV10", "program": "dft", "energy_above_hull_meV_per_atom": 11, "magnetic_order": "none"}, "notes_on_the_results": {"notes": ["Without the coupling, neither edge is a threefold level that lies clear of the other bands, so no split-off energy is given.", "The remaining notes are on the crystal's structure and ground state.", "The crystal lies 11 meV per atom above another structure of this formula, one built by analogy with a form of ZnGa₂Se₄, in space group I-4.", "At its size, the gap in r²SCAN+rVV10 is typically 20 to 40% too narrow, by our tests, and can be under half the real one."]}, "run_times": {"this_property": ["r²SCAN single point, 2 runs (7 atoms): 4 s (64 k-points) and 8 s (256 k-points) on 4 vCPUs (AMD EPYC).", "r²SCAN single point with band energies, 2 runs (7 atoms, 128 k-points): 7 s (bands at 3 k-points) and 17 s (bands at 88 k-points) on 4 vCPUs (AMD EPYC).", "r²SCAN+SOC single point with band energies (7 atoms, 98 k-points, with a search for the band edges over many further k-points): 8 s on 16 vCPUs (AMD EPYC).", "Together these used 4.5 vCPU-minutes."]}}